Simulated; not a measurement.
{"formula": "TiF", "space_group": "P3m1", "property": "magnetic ground state among collinear orders", "method": {"name": "r²SCAN+U+rVV10 (U = 1.4 eV on Ti)", "program": "dft", "known_error": "On oxides and halides with a U in our tests, it told rightly whether a magnet has a net moment or is an antiferromagnet in 158 of 184, missed measured ordered moments by 0.3 μB on average, and gave an order to 10 of 11 that really have none. Its competing phases and elements may have used any of our builds. Put on one zero, their energies agreed within 0.13 meV per atom in nine of ten, but about one magnetic run in fifty ended in another state."}, "notes": ["The moments are spins alone, and a site's is that within a sphere whose radius is about 0.4 of its atom's shortest bond.", "A label such as Ti1 counts that element's sites, in the structure's order.", "The polarisation is averaged over about 0.1 eV.", "A U can give moments to a compound with one d electron that really has none, as it does the metal SrVO₃, and VO₂, whose ions really pair."], "caution": "Some of these results are doubtful; see the notes after them.", "values": {"magnetic_order": "ferrimagnetic", "kind_of_order_is_decided_in_this_method": false, "net_moment_μB_per_formula_unit": 0.02, "magnetisation_T": 0.009, "site_moments_μB": {"Ti1": -0.92, "Ti2": 0.94, "F2": -0.03}, "spin_polarisation_at_fermi_level_percent": 3, "list_of_orders": [{"order": "spins opposed in all of the Ti1–Ti2 pairs at 2.90 Å, none of the Ti1–Ti1 pairs at 2.97 Å and none of the Ti1–Ti2 pairs at 5.07 Å", "energy_meV_per_magnetic_atom": -0.1}, {"order": "the ground state's order (spins opposed in all of the Ti1–Ti2 pairs at 2.90 Å, none of the Ti1–Ti1 pairs at 2.97 Å and all of the Ti1–Ti2 pairs at 5.07 Å)", "energy_meV_per_magnetic_atom": 0}, {"order": "spins opposed in 2/3 of the Ti1–Ti2 pairs at 2.90 Å, 2/3 of the Ti1–Ti1 pairs at 2.97 Å and 2/3 of the Ti1–Ti2 pairs at 5.07 Å", "energy_meV_per_magnetic_atom": 47}]}, "structure": {"cell": {"a": 2.969, "c": 7.113}, "sites": [["Ti", "1a", 0, 0, 0], ["Ti", "1b", "1/3", "2/3", 0.3293], ["F", "1a", 0, 0, 0.5045], ["F", "1c", "2/3", "1/3", 0.8288]], "relaxed_in": "r²SCAN+U+rVV10 (U = 1.4 eV on Ti)", "starting_structure": "a calculated one from the Alexandria database"}, "ground_state": {"method": "r²SCAN+U+rVV10", "program": "dft", "energy_above_hull_meV_per_atom": 319}, "notes_on_the_results": {"notes": ["Another order lies about as low in the rougher runs, and the net moment is small, so the kind of order isn't decided.", "By their coarse meshes of k-points, the list's energies can be several meV off.", "Another structure of this formula, one from Alexandria in space group C2/m, lies 35 meV per atom below the crystal.", "The lowest calculated mixture of competing phases rests on the fitted energy of Ti, with which that metal's compounds are usually off by 0.1 eV for each of its atoms, and seldom by over 0.3. Alloys and other metal-rich compounds of Ti are left out in r²SCAN+U+rVV10, and one of them might lower the mixture.", "Its opposed Ti moments are equal, as in an antiferromagnet, and it counts as ferrimagnetic only because no symmetry relates their sites. Spins are opposed in all of the Ti1–Ti2 pairs at 2.90 Å and in none of the Ti1–Ti1 pairs at 2.97 Å.", "No state is clearly lower than this one, of those found from 11 collinear starts. The list's distances and energies, per Ti, are from rougher runs with fewer k-points, on the structure relaxed from parallel spins. With the two compared states relaxed and with the full k-points, the lowest of them lies 0.1 meV per Ti below this state, which is too little to count. Some spins of a parallel start turned over by themselves, so there is no relaxed parallel state to compare with. The list leaves out further states, from +47 up.", "The electrons with a U may settle in several states, and this is the lowest that a search found in this cell.", "The crystal comes out as a metal with its U, which suits insulators: a U favours moments, and an order of charges or orbitals that would open a gap can be missed."]}}